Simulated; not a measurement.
{"formula": "NaNbS2", "space_group": "P6_3/mmc", "property": "dielectric response", "method": {"name": "r²SCAN perturbation theory, at 0 K", "program": "dft", "known_error": "In our tests against measurements, in r²SCAN, electronic permittivities over 5, in transition metals' compounds, were typically 16% too high (12 crystals), and static ones under 20 in those compounds were 13% off (10, mostly measured at room temperature)."}, "notes": ["In our tests on crystals that have gaps under 1.5 eV and no Pb or Bi, the electronic permittivity was up to 40% off.", "The indices and the reflectance, at normal incidence, hold well below the gap and above the vibrations, and the polarisability is by Clausius and Mossotti's relation. A single permittivity is a mean over directions, and the single index and the reflectance follow from the mean electronic permittivity. The principal indices are listed lowest first, and the birefringence is their spread.", "Tensors have x along a and y in the plane of a and b, and a Born tensor is that of the atom at its site's listed position, with a row for each direction of the field.", "The listed frequencies are harmonic, at Γ and transverse, with each degenerate set given once. Stability away from Γ wasn't calculated."], "caution": "Some of these results are doubtful; see the notes after them.", "values": {"static_permittivity": 12.1, "electronic_permittivity": 10.6, "ionic_permittivity": 1.5, "refractive_index": 3.26, "principal_refractive_indices": [2.294, 3.643, 3.643], "birefringence": 1.349, "reflectance_below_the_gap": 0.281, "electronic_polarisability_Å3_per_formula_unit": 13.0, "static_permittivity_tensor": [[14.5, 0, 0], [0, 14.5, 0], [0, 0, 7.36]], "electronic_permittivity_tensor": [[13.3, 0, 0], [0, 13.3, 0], [0, 0, 5.26]], "born_charges_e": [{"site": "Na", "mean": 1.22, "tensor": [[0.9, 0, 0], [0, 0.9, 0], [0, 0, 1.85]]}, {"site": "Nb", "mean": -0.09, "tensor": [[-0.14, 0, 0], [0, -0.14, 0], [0, 0, 0.02]]}, {"site": "S", "mean": -0.56, "tensor": [[-0.38, 0, 0], [0, -0.38, 0], [0, 0, -0.93]]}], "infrared_active_frequencies_cm-1": [149, 236, 345, 408], "permittivity_that_each_adds": [0.78, 0.63, 0.03, 0.07], "other_optical_frequencies_cm-1": [55, 99, 132, 239, 264, 268, 344, 375, 389, 414], "highest_polar_longitudinal_frequency_cm-1": 417}, "structure": {"cell": {"a": 3.416, "c": 14.148}, "sites": [["Na", "2a", 0, 0, 0], ["Nb", "2b", 0, 0, 0.25], ["S", "4f", "1/3", "2/3", 0.1402]], "relaxed_in": "r²SCAN", "starting_structure": "a measured one from the Crystallography Open Database"}, "ground_state": {"method": "r²SCAN", "program": "dft", "energy_above_hull_meV_per_atom": 0, "magnetic_order": "none"}, "notes_on_the_results": {"notes": ["The k-mesh may be coarse for the vibrations. It wasn't refined further, since a small error in their forces would change the static permittivity by under 4%.", "Of the 1.50 that the ions add to the mean permittivity, 0.78 comes from the vibration at 149 cm⁻¹ (kinetic energy 86% Na and 11% Nb) and 0.63 from that at 236 cm⁻¹ (86% Na and 11% Nb). The polar vibrations' mean frequency, weighted by what each adds and taken over inverse squares, is 179 cm⁻¹.", "The lowest optical vibration's kinetic energy is 62% Nb and 38% S, and the highest one's 64% S and 36% Nb.", "The structure's symmetry forbids piezoelectricity.", "The remaining notes are on the crystal's structure and ground state.", "At its size, the gap in r²SCAN is typically 20 to 40% too narrow, by our tests, and can be under half the real one."]}, "run_times": {"this_property": ["r²SCAN DFPT Γ-point phonons, permittivity and Born charges with their ground state (8 atoms, 128 k-points, further k-points of its own for the field's response): 19 s on 16 vCPUs (AMD EPYC)."]}}